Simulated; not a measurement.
{"material": "amorphous Si₈₉Zr₁₁ oxide", "nominal_atomic_percent": {"O": 66.67, "Si": 29.67, "Zr": 3.67}, "how_its_cells_were_made": "The learned potential PET-MAD-S 1.6 cooled 6 melts of about 100 atoms (starting temperature 4200 to 4500 K) at 92 to 99 K/ps, with its pressure corrected to DFT's, to 45% of their starting temperature, and then to 300 K in a few ps. VASP, in r²SCAN+rVV10 without spin, then relaxed each glass's atoms and volume at 0 K. Springs kept the hot anions from pairing. So fast a quench leaves more disorder than a real glass has, and the composition may really crystallise or unmix.", "cell": "Number 3 of 6. One cell's values scatter about the glass's.", "atoms_in_the_cell": {"O": 66, "Si": 29, "Zr": 4}, "structure": {"method": "A learned potential's quench, last relaxed in r²SCAN+rVV10 by our DFT code.", "cubic_cell_side_angstrom": 11.579, "positions_angstrom": {"O": [[1.42, 1.0, 11.25], [0.81, 10.55, 5.55], [10.45, 10.99, 1.09], [4.26, 5.52, 1.01], [8.01, 2.1, 11.38], [11.04, 5.55, 7.81], [2.44, 9.52, 7.19], [3.23, 3.51, 4.4], [5.14, 9.97, 0.72], [3.53, 0.39, 1.22], [8.07, 5.1, 7.2], [0.82, 4.5, 4.44], [5.94, 6.79, 7.32], [4.89, 5.1, 5.66], [8.82, 7.54, 3.72], [0.09, 10.14, 10.54], [9.61, 9.9, 5.11], [10.2, 5.25, 3.36], [6.5, 5.56, 2.35], [11.12, 9.19, 3.47], [6.18, 2.45, 9.57], [10.32, 7.36, 10.19], [5.84, 3.44, 3.97], [10.43, 2.81, 0.04], [1.82, 3.67, 6.71], [10.01, 6.41, 5.66], [0.86, 3.58, 9.64], [8.61, 9.76, 2.58], [4.22, 3.81, 10.48], [6.04, 7.35, 0.46], [11.41, 5.76, 0.31], [10.94, 2.76, 3.09], [1.31, 7.79, 11.05], [2.26, 3.78, 0.74], [8.02, 10.48, 0.15], [6.34, 9.17, 10.16], [9.26, 3.29, 9.21], [6.29, 4.98, 9.07], [1.4, 10.39, 1.21], [6.04, 1.06, 1.2], [5.29, 0.55, 7.91], [9.99, 0.93, 9.88], [4.88, 0.33, 10.54], [3.49, 7.26, 6.36], [6.44, 4.6, 11.52], [7.91, 5.06, 4.35], [7.26, 11.57, 9.46], [10.98, 8.43, 0.9], [7.59, 3.17, 2.22], [3.07, 0.34, 6.38], [3.82, 5.27, 8.02], [8.86, 9.47, 9.43], [10.16, 8.05, 7.68], [10.18, 3.56, 5.56], [8.04, 7.02, 8.96], [4.76, 2.43, 6.19], [1.31, 1.23, 2.28], [10.96, 0.25, 3.85], [1.16, 1.94, 4.81], [0.96, 0.05, 7.95], [2.63, 5.69, 10.52], [0.84, 7.45, 6.47], [2.26, 7.45, 8.68], [3.3, 2.08, 8.39], [8.46, 0.73, 2.02], [3.93, 8.11, 10.69]], "Si": [[9.37, 2.29, 10.5], [2.6, 7.31, 10.24], [7.5, 1.82, 1.32], [3.36, 4.67, 0.01], [5.89, 0.85, 9.38], [4.94, 0.03, 0.55], [5.34, 8.66, 11.33], [4.68, 3.61, 5.08], [2.25, 7.93, 7.14], [9.18, 6.09, 4.29], [9.34, 7.98, 9.07], [1.93, 0.36, 1.08], [4.53, 6.11, 6.85], [10.96, 6.89, 6.89], [11.55, 9.92, 0.58], [4.08, 1.34, 7.18], [11.38, 7.28, 11.4], [8.88, 10.88, 1.45], [10.88, 4.0, 4.14], [11.12, 10.41, 4.6], [0.31, 1.5, 3.49], [7.63, 10.18, 10.19], [5.85, 3.91, 10.15], [7.1, 6.0, 8.13], [9.48, 9.01, 3.7], [1.79, 3.41, 5.12], [6.99, 4.29, 3.23], [1.82, 10.95, 6.76], [5.86, 5.8, 0.91]], "Zr": [[9.73, 4.13, 7.44], [0.42, 3.93, 11.51], [2.52, 3.86, 8.53], [0.27, 0.32, 9.77]]}}, "density": {"method": "The volume that VASP's r²SCAN+rVV10 gave after the learned potential's quench.", "known_error": "It was 4% from the measured density (root mean square) in 45 oxide glasses and dense films.", "caution": "Some of these results are doubtful; see the notes after them.", "g_per_cm3": 2.39, "notes_on_the_results": {"caution": ["In this cell, 9.8% of the volume lies over 2.2 Å from any atom, where another cell of this glass has 3%. Such holes can put the density, the conductivity and the dielectric constants far under a dense film's."]}}, "thermal_conductivity": {"method": "Calculated by the harmonic theory of Allen and Feldman, in r²SCAN+rVV10 without spin, by our plane-wave PAW DFT code. That relaxed the cell's atoms again at its volume, to 0.003 eV/Å, and found its force constants by perturbation theory, at 500 eV and Γ. They were interpolated to 4×4×4 wavevectors, with the long-ranged forces of the Born charges. A mode's diffusivity sums its couplings to the others by the heat flux, and we gave that sum's delta function a Gaussian's standard deviation of 1.5 meV, which is four spacings of the lower half of the modes. The modes have Bose–Einstein statistics, and the structure is frozen at every temperature. Anharmonicity, the long free paths of sound waves, any electrons' heat and a film's interfaces are left out.", "known_error": "It usually reads low, and it failed its check on films. For about 55 bulk oxide glasses at room temperature, it gave a median 0.8 of the measured value, and 0.65 to 1.1 for eight in ten. About a quarter of those were measured as diffusivities, which we multiplied by our own heat capacities. For 19 oxide and nitride films the median was 0.8 too, but that range was 0.5 to 1.6, and it predicted the changes between one laboratory's films no better than assuming none. In–Zn and In–Ga–Zn oxides read 0.45 to 0.75, and no oxide of Hf or Zr could be checked. Other temperatures are nearly unchecked, and the cold values can be much lower still, as Si₃N₄'s was at 100 K.", "cautions": ["Some of these results are doubtful; see the notes after them."], "at_300_k_w_per_m_k": 0.782, "along_x_y_and_z_at_300_k_w_per_m_k": [0.853, 0.883, 0.609], "by_temperature_w_per_m_k": {"100 K": 0.402, "150 K": 0.549, "200 K": 0.652, "250 K": 0.726, "300 K": 0.782, "400 K": 0.86, "500 K": 0.909, "600 K": 0.942}, "notes_on_the_results": {"cautions": ["In this cell, some interpolated modes away from Γ are imaginary, and are left out.", "In this cell, halving or doubling the Gaussian changes the value at 100 K by 10%."]}}, "dielectric_response": {"method": "Perturbation theory in r²SCAN+rVV10 by our DFT code, on a shifted 2×2×2 mesh, with the ions' part from the harmonic modes at Γ. One soft mode can dominate that part in a cell.", "known_error": "These weren't themselves checked against measurements. In 356 oxide cells both constants were a median 2% above those of a method in VASP, whose static constant erred by about 25% against measured oxides. That one was 1.6 to 1.8 times too high for five of nine films with much La or Zr, and only 0.4 to 0.6 of the four highest measured constants, those of Nb₂O₅, SrTa₂O₆, LaLuO₃ and a bismuth borate.", "electronic_dielectric_constant": 2.25, "static_dielectric_constant": 4.39, "mean_born_charges_e": {"O": -1.66, "Si": 3.25, "Zr": 3.91}}, "run_times": ["r²SCAN+rVV10 relaxation, perturbation theory with a field and Allen–Feldman sums in our DFT code (99 atoms): 717 s on 16 vCPUs (AMD EPYC)."]}